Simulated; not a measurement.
{"formula": "Li5PuO6", "space_group": "C2/m", "property": "refractive index and optical absorption", "method": {"name": "r²SCAN by independent particles, moved to HSE06's gap, without excitons, local fields, phonons or spin–orbit coupling", "program": "dft", "known_error": "We have no test on magnets, and in our tests on 54 other crystals with direct gaps over 1.2 eV, it missed the refractive index measured below the gap by 3% on average."}, "notes": ["In a magnet one shift for all transitions is crude, and those within an ion's own shell, which colour many such crystals, are missing. With Pu, spin–orbit coupling could lower the edge by anything from almost nothing to about 1.2 eV, and no value from this spectrum is corrected for that. If p, d or f levels of Pu form a band edge, spin–orbit coupling mixes them, which can brighten a weak or forbidden transition, though not one that parity forbids. r²SCAN misplaces the f levels of Pu, so the transitions from or to them are unreliable.", "Spin–orbit coupling, which is left out, splits a partly filled f shell, and may change the gap and this spectrum markedly.", "The onsets share the error of HSE06's gap. We have no test on such magnets, and in our tests on four magnetic dioxides of actinides HSE06 missed the measured gap by 0.3 eV on average.", "Coordinates of k are in the reciprocal axes of the conventional cell.", "The remaining notes are on the crystal's structure and ground state.", "A partly filled 5f shell has several states in r²SCAN, and a calculation can end in one that is up to 0.1 eV per atom above the lowest, with another gap and another ranking of the magnetic orders.", "r²SCAN puts the filled 5f levels of plutonium too high and the empty ones too low, so the real gap may be much wider than r²SCAN's, as it was by 1.5 to 2 eV in our tests of three dioxides.", "With spin–orbit coupling a gap in r²SCAN is usually too narrow, so it needn't be nearer the real one than the gap without.", "r²SCAN can choose the wrong magnetic order, or give one to a crystal that really has none."], "caution": "The crystal's structure or ground state is in some doubt; see the notes after the results.", "structure": {"cell": {"a": 5.174, "b": 8.984, "c": 5.133, "beta": 109.44}, "sites": [["Li", "2a", 0, 0, 0], ["Li", "4g", 0, 0.3191, 0], ["Li", "4h", 0, 0.1674, 0.5], ["Pu", "2d", 0, 0.5, 0.5], ["O", "4i", 0.264, 0, 0.7302], ["O", "8j", 0.2374, 0.3422, 0.7424]], "relaxed_in": "r²SCAN", "starting_structure": "a calculated one from the Alexandria database"}, "values": {"refractive_index_at_long_wavelengths": 2.14, "electronic_permittivity": 4.59, "refractive_index_at_589_nm": 2.25, "refractive_index_at_589_nm_by_polarisation": {"nearly perpendicular to the ab plane": 2.24, "along b": 2.25, "at 3° from a": 2.26}, "birefringence_at_long_wavelengths": 0.014, "birefringence_at_589_nm": 0.014, "abbe_number": 13, "onset_of_direct_absorption_at_1_per_μm_eV": 3.33, "onset_above_band_gap_eV": 0.28, "onset_of_direct_absorption_at_10_per_μm_eV": 3.5, "direct_absorption_at_589_nm_per_μm": 0, "efficiency_of_an_ideal_solar_cell_0.5_μm_thick_by_direct_absorption_percent": 2.0}, "ground_state": {"method": "r²SCAN", "program": "dft", "energy_above_hull_meV_per_atom": 0, "magnetic_order": "ferromagnetic", "kind_of_order_is_decided_in_this_method": false}, "notes_on_the_results": {"notes": ["Every transition is moved up by 1.17 eV, which makes the least direct gap 3.26 eV, as in HSE06. The band gap in HSE06 is 3.06 eV, and without a phonon or the flip of a spin nothing is absorbed between the two.", "The transition across r²SCAN's least direct gap, at a point near k = (0.27, 0, −0.52), is weak: its Kane energy 2|p|²/m is 0.04 eV, as a mean over polarisations. That is summed over the 2 transitions within about 0.03 eV of the lowest. No transition at that point up to 3.0 eV higher has a mean Kane energy of 1 eV.", "The polarisations' onsets lie close together: their spread, from where one reaches 1 per μm to where all do, is 0.07 eV.", "Up to 10 eV, the mean ε₂, smoothed by 0.1 eV, has peaks of 4.9 at 4.2 eV and 6.8 at 7.2 eV.", "Sunlight (AM1.5G) offers 1.6 mA/cm² above the band gap of 3.06 eV, of which a film 500 nm thick on a mirror, with no reflection at its front, absorbs 0.8 by direct transitions. With only the radiative loss of a perfect absorber with that gap, a film's efficiency would be 2.0%.", "The remaining notes are on the crystal's structure and ground state.", "The ground state's moments on plutonium are the spins alone, without the orbital moments that spin–orbit coupling brings. The real moments on plutonium, and their order, may be quite different, or they may vanish.", "The magnetic order is undecided, since the lowest states are too close to rank with confidence.", "The gap depends on the order: in r²SCAN and on the same k-points, another state, with opposed spins and no net moment, has a gap that is 0.10 eV wider."]}, "run_times": {"this_property": ["HSE06 single point with band energies, 2 runs (12 atoms, 4×4×4 k-mesh, bands at 3 k-points, spin-polarised): 90 to 91 s each on 16 vCPUs.", "PBEsol+U single point, 2 runs (12 atoms, 3×3×3 k-mesh, spin-polarised): 3 s each on 4 vCPUs (AMD EPYC).", "PBEsol+U search for the lowest filling of the orbitals (12 atoms, 3×3×3 k-mesh, spin-polarised, light settings): 19 s on 4 vCPUs (AMD EPYC).", "r²SCAN single point with independent-particle optics, 2 runs (12 atoms, 392 k-points, spin-polarised): 42 s (1 k-point for the optics, 29 empty bands) and 2.7 min (41 empty bands, k·p interpolation between the k-points) on 16 vCPUs (Intel Xeon).", "Together these used 1.7 vCPU-hours."]}}